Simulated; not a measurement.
{"material": "amorphous SiO₂/largely crystalline HfO₂ with an oxide layer of Zr", "family": "dipole layers between amorphous silica and largely crystalline hafnia", "design": {"dopant": "Zr", "codopant": null, "share": 50}, "added_cations_1e14_per_cm2": {"Zr": 7.26}, "method": "Learned potentials made this structure. NEP89 quenched the two films, and PET-MAD relaxed them, and then, with every mass set to 25 u, melted the middle of the stack at 5000 K, held it at 3200 K for 4.5 ps, cooled it to 1400 K in 9 ps and then to 100 K, and relaxed it. r²SCAN at 500 eV (PAW, Γ point, dipole correction) then relaxed it for up to 12 steps, towards 0.12 eV/Å. Atoms tagged 0 stayed where the potentials put them, and those tagged 2 moved as one body. The undoped stacks' and crystalline oxides' values were calculated beforehand in the DFT code, with the same PAW files. A threshold shift is the vacuum step of a blank, which is the same stack with a layer of HfO₂, less this stack's.", "check_against_measurements": "This method missed its check: for six elements, differences between mean shifts were 0.32 V off, where 0.25 was allowed and predicting no change gives 0.44. That supports a large change's direction, and not its size. The other quantities are unchecked. No measured shift was compared for Zr.", "limits": "There is no silicon channel, gate metal or fixed charge, and the layer was put at the interface by hand. The potentials have no explicit long-range electrostatics. PET-MAD's energies favour large dipoles more than r²SCAN's do, so it probably exaggerates differences between layers. The slab's free faces can set its gap. The melt's height is fixed by an assumed volume for each oxide, which the added thickness mostly repeats.", "note": "This is one small glass. Its step scatters from glass to glass by 0.6 to 1.2 V, depending on the layer, so only the mean of many is a prediction. A state's shares are as the DFT code divides it among the atoms, and another division would give other shares.", "zero_of_the_shifts": "The blank only adds HfO₂ to HfO₂, which should shift nothing, yet its vacuum step lies 0.26 ± 0.05 V from that of the stack with no layer, for an unknown cause. So the zero of these shifts is unsure by about that much, and those from the blank were mostly more negative than the measured ones. This layer's mean shift is negative from the blank and positive from the stack with no layer, so the calculation doesn't show which way it moves a threshold.", "threshold_shift_of_all_cells_V": {"mean": -0.075, "standard_error": 0.065, "cells": 125, "mean_from_the_stack_with_no_layer": 0.199}, "r2SCAN": {"vacuum_step_hafnia_less_silica_eV": -1.232, "slab_gap_eV": 4.493, "highest_filled_state_shares": {"Si": 0.0, "O": 0.95, "Hf": 0.04, "Zr": 0.0}, "lowest_empty_state_shares": {"Si": 0.02, "O": 0.35, "Hf": 0.12, "Zr": 0.51}, "threshold_shift_V": -0.009, "largest_force_left_eV_per_angstrom": 0.77, "dopants": {"Zr": {"effective_coordination_number": 4.78, "oxygen_bond_angstrom": 2.045, "share_of_its_oxygens_on_Si": 0.34, "share_of_its_oxygens_on_Hf": 0.48}}, "Si_O_Si_bridges": 42, "oxygens_on_one_Si": 12, "O_O_bonds": 0}, "structure_from_the_learned_potentials": {"cell_angstrom": [10.5, 10.5, 29.0], "elements": "Si Si O O O O Si Si O Si Si Si O O Si O O O O O Si Si Si O Si Si O O Si Si O Si O O O O O Si Si O O O O O O O O O O O Si O Si O O O Si O O O Si O O O O O O O O Si Si O O O O O Hf Hf Hf O O O Hf O O O O O Hf O Hf O Hf O O O O Hf O O Hf O Hf Hf Hf O O Hf Hf O Hf O O O O O Hf O O O O O Hf Hf Hf O Hf O Hf O O O O O O Hf O O O O O Hf O Hf O O Zr Zr O O O O O Zr O O O O Zr Zr Zr O O O Zr O O Zr", "tags": "111011101000100000101010100111110001000011100110010010100101111001100101112111111212122221212121122212221112112222121112212121122211112222221121111111111111111111111111", "positions_angstrom": [[10.428, 9.294, 13.64], [8.13, 1.065, 9.077], [1.802, 5.657, 9.43], [2.651, 1.291, 7.111], [4.901, 6.774, 11.593], [7.902, 0.032, 11.761], [4.385, 8.275, 11.904], [8.625, 1.405, 6.002], [7.499, 8.239, 12.834], [2.862, 2.906, 7.042], [1.826, 6.92, 8.395], [10.411, 3.842, 5.952], [6.087, 4.458, 10.956], [6.499, 3.457, 7.275], [7.624, 4.631, 7.319], [4.256, 3.054, 6.12], [7.015, 5.874, 6.495], [8.949, 10.359, 5.579], [0.506, 6.088, 16.608], [7.37, 8.236, 5.454], [9.508, 0.193, 11.392], [3.783, 0.12, 7.149], [2.47, 4.216, 9.827], [3.461, 9.398, 6.118], [7.135, 9.076, 11.521], [7.291, 8.768, 8.66], [8.755, 1.414, 7.645], [7.403, 3.011, 13.466], [8.288, 4.333, 13.114], [7.515, 4.047, 10.257], [8.546, 4.37, 11.49], [4.814, 5.152, 11.712], [2.096, 7.242, 5.249], [6.136, 8.044, 7.77], [7.091, 1.838, 5.516], [5.787, 4.87, 15.62], [9.135, 4.276, 6.865], [0.604, 6.722, 5.736], [6.324, 7.329, 6.306], [3.176, 3.6, 8.5], [10.158, 9.336, 12.032], [10.471, 1.413, 11.865], [7.606, 2.436, 9.83], [7.843, 4.937, 8.883], [9.776, 2.42, 5.37], [7.514, 8.23, 10.171], [1.585, 8.412, 9.042], [1.421, 3.504, 6.535], [3.222, 7.095, 7.571], [5.542, 9.357, 11.55], [3.409, 7.758, 6.093], [8.639, 8.682, 7.701], [6.888, 5.97, 15.18], [4.869, 7.239, 5.584], [3.161, 8.721, 10.979], [10.0, 7.893, 5.471], [8.78, 8.806, 6.052], [1.865, 0.386, 10.255], [7.026, 10.352, 8.908], [4.441, 4.819, 13.272], [1.52, 1.601, 11.318], [6.187, 7.515, 15.171], [1.572, 3.034, 10.519], [5.224, 0.85, 6.924], [3.758, 9.966, 8.61], [9.67, 4.401, 13.952], [3.564, 4.587, 10.91], [0.204, 5.249, 5.115], [0.657, 6.54, 7.353], [2.59, 9.535, 9.702], [5.748, 2.313, 6.403], [9.418, 0.368, 9.796], [1.439, 1.196, 15.606], [3.712, 2.526, 20.056], [7.937, 2.462, 23.879], [8.983, 9.454, 19.956], [7.621, 5.914, 18.552], [4.844, 4.25, 19.67], [5.002, 7.699, 19.78], [3.771, 6.114, 19.377], [3.424, 0.867, 18.183], [2.687, 5.966, 23.873], [10.405, 7.687, 19.783], [10.379, 2.465, 23.822], [8.986, 5.948, 20.054], [7.939, 5.96, 23.874], [2.68, 9.466, 23.877], [10.332, 7.717, 21.865], [9.084, 7.714, 23.452], [0.891, 0.877, 18.177], [6.497, 9.462, 22.352], [0.996, 2.464, 20.232], [9.084, 0.711, 23.454], [1.024, 5.862, 20.097], [7.61, 4.208, 22.062], [3.483, 4.038, 17.954], [1.018, 9.546, 20.119], [3.831, 0.713, 23.452], [5.083, 0.712, 21.867], [7.612, 0.709, 22.066], [2.296, 2.481, 18.634], [5.083, 7.711, 21.865], [3.831, 7.714, 23.449], [3.833, 4.214, 23.454], [10.085, 0.715, 19.786], [6.355, 7.695, 18.261], [0.951, 4.065, 18.141], [1.247, 5.966, 22.346], [9.819, 7.658, 16.37], [6.237, 5.949, 20.228], [6.497, 5.96, 22.351], [7.611, 7.713, 22.064], [5.083, 4.212, 21.869], [10.334, 0.713, 21.866], [0.474, 9.264, 16.756], [10.38, 5.966, 23.819], [2.171, 5.766, 18.039], [9.038, 7.6, 18.257], [3.773, 9.234, 19.367], [2.361, 7.717, 22.058], [2.362, 0.716, 22.061], [8.96, 2.439, 19.953], [6.496, 2.459, 22.352], [7.484, 2.518, 18.44], [1.244, 9.466, 22.347], [6.204, 9.447, 20.247], [4.851, 0.685, 19.696], [10.375, 9.466, 23.821], [1.248, 2.465, 22.349], [2.686, 2.466, 23.878], [6.304, 0.609, 18.339], [8.111, 6.154, 16.266], [8.224, 9.219, 16.445], [6.2, 2.45, 20.132], [5.122, 9.462, 23.82], [9.084, 4.21, 23.449], [5.128, 2.462, 23.826], [5.13, 5.966, 23.825], [7.932, 9.462, 23.885], [2.362, 4.215, 22.062], [1.561, 7.691, 18.437], [10.091, 4.202, 19.745], [10.334, 4.211, 21.864], [2.166, 9.666, 18.069], [3.325, 9.419, 16.248], [9.768, 2.55, 16.257], [6.278, 2.113, 14.814], [3.844, 4.331, 15.103], [1.472, 9.555, 13.929], [9.772, 7.983, 14.368], [6.29, 4.279, 18.321], [8.829, 0.706, 18.079], [3.329, 6.291, 16.201], [0.02, 4.254, 15.725], [7.111, 2.306, 16.471], [6.187, 0.119, 14.529], [2.474, 1.466, 12.632], [1.894, 4.06, 15.228], [2.718, 0.569, 14.421], [4.152, 7.891, 15.381], [10.044, 0.636, 16.334], [4.234, 2.313, 14.952], [8.761, 4.238, 18.175], [9.412, 10.442, 14.362], [7.544, 9.243, 14.53], [7.418, 5.611, 13.69], [3.957, 8.385, 13.482], [7.57, 9.468, 18.51]]}, "structure_after_r2SCAN": {"cell_angstrom": [10.5, 10.5, 29.0], "elements": "Si Si O O O O Si Si O Si Si Si O O Si O O O O O Si Si Si O Si Si O O Si Si O Si O O O O O Si Si O O O O O O O O O O O Si O Si O O O Si O O O Si O O O O O O O O Si Si O O O O O Hf Hf Hf O O O Hf O O O O O Hf O Hf O Hf O O O O Hf O O Hf O Hf Hf Hf O O Hf Hf O Hf O O O O O Hf O O O O O Hf Hf Hf O Hf O Hf O O O O O O Hf O O O O O Hf O Hf O O Zr Zr O O O O O Zr O O O O Zr Zr Zr O O O Zr O O Zr", "tags": "111011101000100000101010100111110001000011100110010010100101111001100101112111111212122221212121122212221112112222121112212121122211112222221121111111111111111111111111", "positions_angstrom": [[10.914, 8.886, 13.279], [8.127, 1.058, 9.074], [1.896, 5.669, 9.461], [2.651, 1.291, 7.111], [4.977, 6.803, 11.365], [8.247, -0.369, 11.945], [4.582, 8.328, 11.71], [8.625, 1.405, 6.002], [7.422, 7.822, 12.69], [2.862, 2.906, 7.042], [1.826, 6.92, 8.395], [10.411, 3.842, 5.952], [6.303, 4.466, 11.064], [6.499, 3.457, 7.275], [7.624, 4.631, 7.319], [4.256, 3.054, 6.12], [7.015, 5.874, 6.495], [8.949, 10.359, 5.579], [1.222, 5.385, 16.24], [7.37, 8.236, 5.454], [9.749, 0.026, 11.355], [3.783, 0.12, 7.149], [2.581, 4.228, 9.876], [3.461, 9.398, 6.118], [7.308, 8.847, 11.471], [7.291, 8.768, 8.66], [8.755, 1.414, 7.645], [8.207, 2.468, 13.038], [8.978, 3.877, 12.753], [7.622, 3.992, 10.206], [8.927, 4.148, 11.136], [4.992, 5.205, 11.706], [2.096, 7.242, 5.249], [6.136, 8.044, 7.77], [7.091, 1.838, 5.516], [6.567, 3.892, 15.064], [9.135, 4.276, 6.865], [0.604, 6.722, 5.736], [6.324, 7.329, 6.306], [3.176, 3.6, 8.5], [10.574, 9.154, 11.706], [10.671, 1.258, 11.892], [7.525, 2.397, 9.783], [7.843, 4.937, 8.883], [9.776, 2.42, 5.37], [7.694, 8.123, 10.078], [1.594, 8.391, 9.071], [1.421, 3.504, 6.535], [3.222, 7.095, 7.571], [5.775, 9.349, 11.292], [3.409, 7.758, 6.093], [8.639, 8.682, 7.701], [7.536, 5.199, 14.866], [4.869, 7.239, 5.584], [3.263, 8.846, 10.971], [10.0, 7.893, 5.471], [8.78, 8.806, 6.052], [1.838, 0.4, 10.096], [7.026, 10.352, 8.908], [4.745, 5.129, 13.338], [1.668, 1.548, 11.261], [6.712, 6.625, 14.99], [1.698, 3.043, 10.593], [5.224, 0.85, 6.924], [3.758, 9.966, 8.61], [10.388, 3.928, 13.53], [3.738, 4.562, 10.938], [0.204, 5.249, 5.115], [0.657, 6.54, 7.353], [2.596, 9.538, 9.669], [5.748, 2.313, 6.403], [9.399, 0.402, 9.839], [2.765, 0.58, 15.556], [4.648, 1.769, 19.429], [8.889, 1.6, 23.411], [9.913, 8.613, 19.522], [8.556, 5.071, 18.11], [5.84, 3.401, 19.232], [5.906, 6.829, 19.328], [4.713, 5.16, 18.876], [4.406, -0.049, 17.757], [3.639, 5.105, 23.405], [11.281, 6.852, 19.331], [11.331, 1.603, 23.354], [9.936, 5.094, 19.594], [8.891, 5.099, 23.406], [3.632, 8.604, 23.408], [11.285, 6.856, 21.397], [10.036, 6.852, 22.984], [1.866, -0.014, 17.776], [7.449, 8.6, 21.884], [1.976, 1.613, 19.726], [10.036, -0.151, 22.986], [1.957, 4.999, 19.664], [8.562, 3.347, 21.594], [4.359, 3.139, 17.074], [1.936, 8.693, 19.701], [4.783, -0.149, 22.984], [6.035, -0.15, 21.399], [8.564, -0.152, 21.598], [3.237, 1.6, 18.003], [6.036, 6.849, 21.397], [4.783, 6.853, 22.981], [4.785, 3.352, 22.986], [11.026, -0.148, 19.319], [7.28, 6.816, 17.895], [1.882, 3.242, 17.69], [2.199, 5.105, 21.878], [10.525, 6.944, 15.849], [7.167, 5.072, 19.788], [7.449, 5.099, 21.883], [8.563, 6.851, 21.596], [6.035, 3.35, 21.401], [11.286, -0.149, 21.398], [1.255, 8.389, 16.358], [11.332, 5.104, 23.351], [3.005, 4.971, 17.668], [9.91, 6.788, 17.812], [4.681, 8.383, 19.059], [3.313, 6.855, 21.59], [3.314, -0.146, 21.592], [9.909, 1.576, 19.47], [7.448, 1.597, 21.884], [8.454, 1.64, 17.955], [2.196, 8.604, 21.879], [7.131, 8.598, 19.776], [5.813, -0.16, 19.231], [11.327, 8.604, 23.353], [2.2, 1.603, 21.881], [3.638, 1.604, 23.41], [7.272, -0.204, 17.878], [8.817, 5.269, 15.899], [8.793, 8.182, 16.036], [7.151, 1.603, 19.682], [6.074, 8.6, 23.351], [10.036, 3.348, 22.981], [6.08, 1.6, 23.358], [6.082, 5.104, 23.357], [8.884, 8.6, 23.416], [3.314, 3.353, 21.594], [2.463, 6.847, 18.083], [11.05, 3.333, 19.284], [11.286, 3.349, 21.396], [3.128, 8.757, 17.712], [4.21, 8.21, 16.108], [10.762, 1.76, 15.773], [7.054, 1.729, 14.452], [4.403, 3.598, 15.012], [1.854, 9.412, 13.732], [10.446, 7.432, 13.835], [7.234, 3.425, 17.855], [9.832, -0.175, 17.525], [4.034, 5.5, 15.916], [0.645, 3.613, 15.351], [8.094, 1.633, 16.004], [6.784, -0.314, 14.404], [2.799, 1.262, 12.389], [2.491, 3.415, 14.697], [3.565, 0.14, 13.858], [4.778, 6.961, 14.776], [11.292, -0.07, 15.855], [4.942, 1.745, 14.299], [9.743, 3.405, 17.675], [9.908, 9.891, 14.172], [8.094, 8.82, 14.294], [8.097, 5.108, 13.367], [4.366, 8.529, 13.318], [8.494, 8.605, 18.07]]}, "run_times": ["melt and quench of 2 cells with the learned potential PET-MAD, 64 runs (168 atoms): 2,068 to 5,684 s each on 4 vCPUs (AMD EPYC, Intel Xeon).", "r²SCAN relaxation, 127 runs (168 atoms): 86 to 1,013 s each on 16 vCPUs (AMD EPYC, Intel Xeon).", "HSE06 single point, 4 runs (168 atoms): 453 to 601 s each on 16 vCPUs (AMD EPYC)."]}